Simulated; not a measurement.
{"formula": "Ce2RhN3", "space_group": "Immm", "property": "electric field gradients and quadrupole couplings", "method": {"name": "r²SCAN", "program": "dft", "known_error": "In our tests on 74 crystals, 83 quadrupole couplings of various elements lay typically 10% from the measured ones, and within 25% four times in five, though small ones can be far off."}, "notes": ["The gradients are for atoms at rest. Vzz is the tensor's principal value of largest size. A coupling is the size of eQVzz/h, for the isotope's tabulated quadrupole moment Q (Stone, IAEA, INDC(NDS)-0833, 2021). A site's number counts its element's sites in the structure's order.", "Spin–orbit coupling is left out, which can move the gradients at and beside Ce. In our tests it moved some heavy elements' by next to nothing, and Bi's in Bi₂Se₃ by over half.", "The remaining notes are on the crystal's structure and ground state.", "r²SCAN leaves the 4f electron of trivalent Ce at the Fermi level, which can make an insulator a metal. A partly filled 4f shell has several states in r²SCAN, and a calculation can end in one that is up to 0.1 eV per atom above the lowest."], "caution": "Some of these results are doubtful; see the notes after them.", "values": {"sites": {"Ce": {"Vzz_1e21_V_per_m2": null}, "Rh": {"Vzz_1e21_V_per_m2": -4.24, "asymmetry": 0.25}, "N1": {"Vzz_1e21_V_per_m2": 2.52, "asymmetry": 0.09, "Vzz_axis": "along b (towards a neighbouring Rh)", "isotope": "14N", "quadrupole_coupling_size_MHz": 1.25, "highest_NQR_line_MHz": 0.962}, "N2": {"Vzz_1e21_V_per_m2": 1.14, "asymmetry": 0.25, "Vzz_axis": "along c (along its bonds to Ce and Rh)", "isotope": "14N", "quadrupole_coupling_size_MHz": 0.565, "highest_NQR_line_MHz": 0.459}}}, "structure": {"cell": {"a": 3.439, "b": 3.92, "c": 12.344}, "sites": [["Ce", "4i", 0, 0, 0.3544], ["Rh", "2a", 0, 0, 0], ["N", "2d", 0.5, 0, 0.5], ["N", "4i", 0, 0, 0.1704]], "relaxed_in": "r²SCAN", "starting_structure": "a calculated one, made by putting other elements into a structure from the Materials Project or the Crystallography Open Database and relaxing it with the learned potential PET-OMat"}, "ground_state": {"method": "r²SCAN", "program": "dft", "energy_above_hull_meV_per_atom": 0, "magnetic_order": "none"}, "notes_on_the_results": {"notes": ["In 10²¹ V/m², Vzz comes out as −11.9 (asymmetry 0.30) at Ce. That isn't given as a value, since the f shell may be partly filled, and this calculation can't be relied on for which of its orbitals are filled.", "By Löwdin's projections, N1's p orbital along the axis of Vzz holds 1.32 electrons, and the two across it 1.38 each on average; N2's p orbital along the axis of Vzz holds 1.31 electrons, and the two across it 1.37 each on average. These counts move charge from anions to cations, so they compare only between sites with like neighbours, and to about 0.03 electron. In our tests an imbalance of under 0.2 electron followed the gradient poorly.", "At Rh, a coarser mesh of k-points may change the gradient by up to a quarter, or by 0.04 × 10²¹ V/m² where it is small."]}, "run_times": {"this_property": ["r²SCAN single point with electric field gradients (6 atoms, 5,145 k-points): 38 s on 16 vCPUs (Intel Xeon).", "r²SCAN single point with electric field gradients (6 atoms, 2,304 k-points): 36 s on 4 vCPUs (AMD EPYC).", "r²SCAN single point (6 atoms, 1,125 k-points): 24 s on 4 vCPUs (AMD EPYC).", "Together these used 14 vCPU-minutes."]}}